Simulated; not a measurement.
{"formula": "CaNb4O6", "space_group": "P4/mmm", "property": "optical response and colour of a metal", "method": {"name": "r²SCAN", "program": "dft", "known_error": "In our tests on 21 metals, its reflectance near 633 nm missed the measured one by 4 percentage points in the median, but by 19 to 28 in copper, TiN and AuAl₂, and in an earlier test by 38 in VN."}, "notes": ["The spectrum is that of independent particles, without local fields or spin–orbit coupling. The free electrons' damping isn't calculated, but taken as 0.1 eV. The transitions between bands are smeared by 0.1 eV, and their lifetimes, which would smooth peaks and dips, are left out.", "A reflectance is a flat surface's at normal incidence, and the colour is that of its mirror reflection in daylight. They and ε are means over polarisations. The film is free-standing and has that mean ε, and the sunlight is AM1.5G. The sphere is far smaller than the wavelength, and a value for a range is a mean over photon energy. The dip is the lowest clear local minimum from 390 to 750 nm, and its place is only rough.", "Correlation, which makes the electrons of a narrow d band heavier, is left out, so the real plasma energies are probably lower.", "The lowest plasmon is taken as the first energy at which ε₁ rises through zero with an ε₂ under 2, or under 5 if that zero is sharp. The strongest peak of energy loss can lie far higher. Over 8 eV ε₁ often grazes zero, so the plasmon can be many eV wide, and another zero could have counted. Its energy hasn't been tested against measurement."], "values": {"unscreened_plasma_energy_of_free_electrons_eV": 3.44, "least_unscreened_plasma_energy_over_polarisations_eV": 3.23, "polarisation_of_plasmon_and_onset": "none, as they are those of the mean ε", "lowest_plasmon_eV": 13.03, "interband_onset_eV": null, "reflectance_percent": {"450 nm": 31, "550 nm": 46, "633 nm": 41, "650 nm": 40}, "permittivity_at_633_nm": {"ε1": 8.2, "ε2": 13}, "dip_in_reflectance": {"wavelength_nm": 460, "reflectance_percent": 30}, "interband_ε2": {"0.5 eV": 6.0, "0.75 eV": 6.2, "1 eV": 6.6, "1.25 eV": 11, "1.5 eV": 11, "2 eV": 14, "3 eV": 12, "5 eV": 6.9}, "colour_CIELAB": {"L*": 72, "a*": -6, "b*": 13, "C*": 14}, "sunlight_absorbed_by_an_opaque_piece_percent": 59, "daylight_through_a_10_nm_film_percent": 35, "width_of_hyperbolic_range_eV": 0.0, "absorption_of_a_small_sphere_in_water_um2_per_um3": {"400 to 700 nm": 17, "700 to 1350 nm": 6.7}, "mean_interband_ε2_from_800_to_2500_nm": 8.1}, "structure": {"cell": {"a": 4.164, "c": 8.003}, "sites": [["Ca", "1a", 0, 0, 0], ["Nb", "2e", 0, 0.5, 0.5], ["Nb", "2h", 0.5, 0.5, 0.2498], ["O", "1b", 0, 0, 0.5], ["O", "1c", 0.5, 0.5, 0], ["O", "4i", 0, 0.5, 0.2327]], "relaxed_in": "r²SCAN", "starting_structure": "a calculated one from the Alexandria database"}, "ground_state": {"method": "r²SCAN", "program": "dft", "energy_above_hull_meV_per_atom": 94, "magnetic_order": "none"}, "notes_on_the_results": {"notes": ["The free electrons' plasma energy is 3.44 eV (3.5 across c and 3.2 along c). The mean ε₁ first rises through zero at 0.87 eV, but with an ε₂ of 6.8 that is too damped to count as a plasmon. The lowest zero that is sharp, or has little loss, is the plasmon at 13.03 eV.", "Up to 8 eV, the mean ε₂ of the transitions between bands has local peaks of 15 at 2.1 eV, 12 at 3.0 eV and 6.9 at 5.0 eV. It is already over 1 at 0.3 eV, the lowest energy that is looked at, so no onset is given. A clear window, in which it stays under 1 just above the plasmon, is looked for only where the plasmon lies under 5 eV.", "At 633 nm, depending on the polarisation, it reflects 42% across c and 39% along c, a contrast of 3 points.", "Between 0.5 and 5 eV, a small sphere of it in water absorbs with its most prominent peak at 3.41 eV, where its cross-section for each volume is 46 μm² per μm³ and ε is −1.3 + 5.7i for the polarisation that absorbs most. The sphere's plasmon needs ε₁ near −3.5 and a small ε₂.", "From 3.13 eV to 3.67 eV, ε₁ is negative for one polarisation and positive for another, and that is the widest of several such stretches. But to count as hyperbolic it has to be larger in size than ε₂ in both, and no such range is 0.05 eV wide. Within that stretch it comes nearest at 3.32 eV, where ε is −2.2 + 6.8i across c and 2.4 + 7.4i along c."]}, "run_times": {"this_property": ["r²SCAN single point with independent-particle optics (11 atoms, 432 k-points, 70 empty bands): 29 min on 4 vCPUs (AMD EPYC)."]}}